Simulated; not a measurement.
{"formula": "La2SiO4Se", "space_group": "Pbcm", "property": "Seebeck coefficient against doping and temperature", "of": {"carriers": "holes"}, "method": {"name": "Boltzmann equation at a constant relaxation time, on r²SCAN's bands with spin–orbit coupling", "program": "The DFT code and BoltzTraP2 26.3.1", "known_error": "In our only tests with gaps over 1 eV in r²SCAN, on three oxides and TiCoSb, whose gaps reach 2.2 eV, it fell short of all 14 measured coefficients, typically by a third. Our checks add no k-points between the lines that a note describes, so a value can occasionally be off by several times what they show, above all where many bands cross near an edge, as in a supercell."}, "notes": ["Each mass is that of one parabolic band with as many holes and the same conductivity or Seebeck coefficient.", "While one sign of carrier conducts, the coefficient depends on how the relaxation time changes with energy, and not on its length. The second set of values has scattering in proportion to the density of states, which in doped crystals missed measurements by more, nearly always falling short, and sometimes had the wrong sign.", "The highest power factor is sought among the dopings of 10¹⁷ to 10²¹ per cm³ that give the coefficient the carriers' own sign, and leave the Fermi level within 0.5 eV of the gap.", "Doping only moves the Fermi level in the static crystal's bands, which is crude at 10²¹ per cm³. Phonon drag and polarons are left out, and whether the crystal can be so doped or so heated isn't calculated.", "The remaining notes are on the crystal's structure and ground state.", "The gap in r²SCAN is typically 20 to 30% too narrow, by our tests."], "caution": "Some of these results are doubtful; see the notes after them.", "values": {"net_doping_per_cm3": [1e+18, 1e+19, 1e+20, 1e+21], "seebeck_coefficient_microvolt_per_K": {"300 K": [647, 448, 253, 78], "600 K": [711, 512, 314, 117], "900 K": [738, 539, 341, 138]}, "seebeck_coefficient_with_scattering_by_density_of_states_microvolt_per_K": {"300 K": [620, 422, 227, 94], "600 K": [716, 517, 322, 144], "900 K": [758, 559, 362, 166]}, "seebeck_coefficient_by_axis_microvolt_per_K": {"a": {"300 K": [608, 409, 209, -13], "600 K": [640, 441, 240, 12], "900 K": [656, 458, 257, 33]}, "b": {"300 K": [649, 451, 255, 80], "600 K": [713, 515, 317, 119], "900 K": [740, 541, 342, 140]}, "c": {"300 K": [597, 399, 205, 50], "600 K": [675, 476, 280, 103], "900 K": [755, 557, 362, 210]}}, "conductivity_over_relaxation_time_1e18_per_ohm_m_s": {"300 K": [0.027, 0.26, 2.6, 24], "600 K": [0.024, 0.24, 2.4, 22], "900 K": [0.023, 0.23, 2.3, 21]}, "conductivity_over_relaxation_time_by_axis_1e18_per_ohm_m_s": {"a": {"300 K": [0.0041, 0.041, 0.39, 1.7], "600 K": [0.0024, 0.024, 0.23, 1.1], "900 K": [0.0016, 0.016, 0.15, 0.82]}, "b": {"300 K": [0.075, 0.75, 7.5, 69], "600 K": [0.07, 0.7, 7.0, 66], "900 K": [0.067, 0.67, 6.6, 63]}, "c": {"300 K": [0.00017, 0.0017, 0.015, 0.082], "600 K": [0.00011, 0.0011, 0.01, 0.076], "900 K": [9.3e-05, 0.00093, 0.0092, 0.082]}}, "fermi_level_below_the_valence_band_top_eV": {"300 K": [-0.14, -0.08, -0.01, 0.09], "600 K": [-0.32, -0.2, -0.08, 0.08], "900 K": [-0.52, -0.34, -0.15, 0.07]}, "conductivity_mass_in_electron_masses": {"300 K": [1.1, 1.1, 1.1, 1.2], "600 K": [1.2, 1.2, 1.2, 1.3], "900 K": [1.2, 1.2, 1.2, 1.3]}, "seebeck_mass_in_electron_masses": {"300 K": [3.3, 3.3, 3.2, 2.7], "600 K": [2.7, 2.7, 2.6, 2.2], "900 K": [2.2, 2.2, 2.2, 1.8]}, "highest_power_factor_over_relaxation_time_1e10_W_per_m_K2_s": {"300 K": 21, "600 K": 36, "900 K": 45}, "doping_at_that_power_factor_per_cm3": {"300 K": 3e+20, "600 K": 5e+20, "900 K": 6e+20}, "seebeck_coefficient_at_that_power_factor_microvolt_per_K": {"300 K": 158, "600 K": 176, "900 K": 183}, "gap_of_these_bands_eV": 2.87}, "structure": {"cell": {"a": 6.303, "b": 7.346, "c": 11.221}, "sites": [["La", "4c", 0.1067, 0.25, 0], ["La", "4d", 0.3754, 0.5381, 0.25], ["Si", "4c", 0.6114, 0.25, 0], ["O", "8e", 0.2341, 0.5789, 0.0325], ["O", "8e", 0.4529, 0.2313, 0.6154], ["Se", "4d", 0.0803, 0.8989, 0.25]], "relaxed_in": "r²SCAN", "starting_structure": "a calculated one from the Materials Project"}, "ground_state": {"method": "r²SCAN", "program": "dft", "energy_above_hull_meV_per_atom": 0, "magnetic_order": "none"}, "notes_on_the_results": {"notes": ["The bands have a gap of 2.87 eV, against a gap of 2.89 eV without spin–orbit coupling. r²SCAN puts empty f bands too low and filled ones too high, so these results would be unreliable if the narrow f bands of La lay near a band edge, which this calculation doesn't tell.", "Within 0.3 eV of their top, the valence bands have maxima at Γ (one valley) and at the zone-boundary point k = (0, 0, 0.5) (one valley, 0.02 eV lower). Here k is in the reciprocal axes of the conventional cell. Valleys with a barrier of under 15 meV between them count as one. Where two bands cross, the interpolation can make the crossing look like a valley.", "The sums count the calculated bands' states within 1.2 eV of the band edges, with BoltzTraP2's limit on the Fermi function's argument (fd._FD_XMAX) set to 60. For the second set, our script finds the mean squared velocity at each energy in bins of 0.005 meV, on up to eight randomly shifted k-meshes.", "BoltzTraP2 interpolated the bands from 249 k-points that symmetry leaves distinct, and misses further points near the edges by about 1 meV. The crystal's lattice planes lie up to 11.2 Å apart, so each k-point near a band edge was put on a line of 12 across the zone, at right angles to those planes. As a check, the sums were repeated with lines of half as many, and with a Fourier series that is smoother from one line to the next, each time with other random shifts. That changes the given tables of Seebeck coefficients and conductivities by 5% or less, with a coefficient's size taken as at least 86 μV/K and at most 500.", "The values without an axis are for grains of all orientations side by side. It can conduct under 5% as well along a and along c as it does at best, so the coefficient there is of little use."]}, "run_times": {"this_property": ["r²SCAN+SOC single point with band energies, 3 runs (32 atoms, 16 k-points): from 46 s (bands at 24 k-points) to 2.1 min (bands at 112 k-points) on 16 vCPUs (AMD EPYC), summing to 5.0 min.", "r²SCAN+SOC single point with band energies (32 atoms, 16 k-points, bands at 77 k-points): 4.1 min on 16 vCPUs (Intel Xeon).", "BoltzTraP2, band interpolation and Boltzmann transport, 3 runs (32 atoms, 38 bands): from 20 s (194 irreducible k-points) to 21 s (249 irreducible k-points) on 4 vCPUs (AMD EPYC), summing to 61 s.", "BoltzTraP2, band interpolation and search for valleys (32 atoms, 38 bands, 178 irreducible k-points): 2 s on 4 vCPUs (Intel Xeon).", "Together these used 2.5 vCPU-hours."]}}